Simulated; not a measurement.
{"formula": "LiSr2Nb3O10", "space_group": "C2", "property": "band gap", "method": {"name": "HSE06, without phonons or spin–orbit coupling, but for the values that name the coupling", "program": "dft", "known_error": "In our tests on 25 oxides of early transition metals to which it gave 2 to 4 eV, HSE06 missed the measured gap, mostly an edge of absorption, by 0.4 eV on average, and was usually too wide."}, "notes": ["Coordinates of k are in the reciprocal axes of the conventional cell."], "structure": {"cell": {"a": 5.556, "b": 5.557, "c": 14.14, "beta": 101.33}, "sites": [["Li", "2a", 0, 0, 0], ["Sr", "4c", 0.0802, 0.7516, 0.6604], ["Nb", "2b", 0, 0.2514, 0.5], ["Nb", "4c", 0.1575, 0.2503, 0.815], ["O", "4c", 0.0703, 0.2485, 0.6408], ["O", "4c", 0.1067, 1, 0.2133], ["O", "4c", 0.1082, 0.5, 0.2167], ["O", "4c", 0.221, 0.25, 0.9422], ["O", "4c", 0.2465, 0.9938, 0.4996]], "relaxed_in": "r²SCAN", "starting_structure": "a calculated one from the Materials Project"}, "values": {"band_gap_eV": 2.96, "gap_type": "indirect", "valence_top_at": "zone-boundary point k = (1, 0, −0.5)", "conduction_bottom_at": "Γ", "least_direct_gap_eV": 3.42, "least_direct_gap_at": "Γ", "band_gap_with_spin_orbit_eV": 2.96}, "ground_state": {"method": "r²SCAN", "program": "dft", "energy_above_hull_meV_per_atom": 38, "band_gap_eV": 2.04, "magnetic_order": "none"}, "notes_on_the_results": {"notes": ["Spin–orbit coupling doesn't change the gap in r²SCAN on this structure, and so is taken not to change HSE06's.", "The remaining notes are on the crystal's structure and ground state.", "The crystal's structure is within 0.1 Å of space group I-4m2."]}, "run_times": {"this_property": ["HSE06 single point with band energies (16 atoms, 48 k-points, bands at 5 k-points): 44 s on 16 vCPUs (Intel Xeon Platinum 8488C).", "r²SCAN+SOC single point with band energies (16 atoms, 48 k-points, with a search for the band edges over many further k-points): 83 s on 16 vCPUs (Intel Xeon).", "Together these used 34 vCPU-minutes.", "Of these, the runs added for a study of the band edges with spin–orbit coupling (methods run: r²SCAN+SOC) used 22 vCPU-minutes.", "A calculation may also rest on runs that weren't added for it."]}}